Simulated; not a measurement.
{"formula": "FeIrSi", "space_group": "Pnma", "property": "magnetocrystalline anisotropy and orbital moments", "method": {"name": "r²SCAN with spin–orbit coupling, in the projected form, by second variation, summed by tetrahedra, without the spins' canting", "program": "dft", "known_error": "On 20 ferromagnetic metals in our tests, given their measured structures and orders, it had the measured easy direction for 16 and the anisotropy constant within a factor of two for 10, but another order can reverse its sign. r²SCAN has no unique form for spins that can tilt. On 60 random magnets with small cells, in the DFT code but with smearing, older PAW data and coarser k-meshes, the spin–orbit part in its multicollinear form, which we trust less, differed from the projected form's by a median of 21%, and had the other sign for 6."}, "notes": ["The anisotropy field is 2K/M, the magnetic hardness is √(K/μ₀M²), and the bound on the energy product is for a coercivity as large as that field.", "With so heavy an element, second variation can be a third off a self-consistent result.", "The anisotropy is for 0 K, and includes the dipolar energy. We haven't tested the orbital moments against measurements.", "The remaining notes are on the crystal's structure and ground state.", "r²SCAN puts the magnetic metals Cr, Fe and Co too low in energy beside many of their compounds, so one that has been made can seem unstable, most of all where that element is among its competing phases.", "r²SCAN can give a metal moments that are too large, or that the real one lacks, and can choose the wrong order."], "structure": {"cell": {"a": 5.024, "b": 3.915, "c": 7.728}, "sites": [["Fe", "4c", 0.0467, 0.25, 0.2322], ["Ir", "4c", 0.193, 0.25, 0.562], ["Si", "4c", 0.1957, 0.25, 0.888]], "relaxed_in": "r²SCAN", "starting_structure": "a calculated one from the Alexandria database"}, "values": {"anisotropy_constant_MJ_per_m3": 1.18, "anisotropy_energy_meV_per_magnetic_atom": 0.28, "easy_axis": "c", "hard_axis": "a", "direction_is_clear_of_the_k_point_error": true, "anisotropy_field_T": 3.5, "magnetic_hardness_parameter": 1.45, "bound_on_the_energy_product_kJ_per_m3": 142, "spin_magnetisation_T": 0.84, "orbital_moments_μB": {"spins along c": {"Fe": 0.053, "Ir": 0.013}, "spins along b": {"Fe": 0.056, "Ir": 0.033}}}, "ground_state": {"method": "r²SCAN", "program": "dft", "energy_above_hull_meV_per_atom": 101, "magnetic_order": "ferromagnetic"}, "notes_on_the_results": {"notes": ["Spin–orbit coupling is added to the collinear state by second variation. In r²SCAN the spin moments within atomic spheres are Fe 2.73, Ir 0.16, Si −0.05 μB.", "The easiest direction is c. Spins along b cost 0.281 meV per magnetic atom more, and along a, the hardest, 0.887. The barrier between the first two is K = 1.18 MJ/m³, to within about 0.18 from the k-points and how they are summed.", "In meV per magnetic atom, the energy along b less that along c is made of +0.219 from spin–orbit coupling in second variation with smearing, +0.062 from removing the smearing and +0.000 from the dipolar fields between the atoms (without a sample's shape). Half the change in each element's spin–orbit energy is Fe −0.058, Ir +0.293, Si +0.011. That splits what two elements cause together equally between them, and would add up to the first part if second order were exact.", "Orbital moments are means over a site's atoms, projected on orthogonalised (Löwdin) atomic orbitals, in second variation, and positive where parallel to the atom's spin.", "The dipolar part is summed over the spin density of the run without spin–orbit coupling. It leaves out each atom's field on itself, taking an atom to be all the points that lie nearest to it.", "In its projected form, r²SCAN sees the spin density only along the direction that is being tested, so a tilt of the spins away from that direction has no exchange field. Symmetry lets the spins cant when they lie along some of these directions. The projected form leaves out the energy of that canting, which can exceed the whole anisotropy, and reverse its sign.", "The finest k-mesh has 6,912 points. The directions' energies are summed on it by tetrahedra, which have no smearing but converge more slowly with the k-mesh. The density, the spin and orbital moments and the elements' shares have a Gaussian smearing of 0.1 eV. The PAW data and the cutoff, of 627 eV, are the defaults of the DFT code.", "The remaining notes are on the crystal's structure and ground state.", "Another structure of this formula, one built by analogy with a form of MnIrSi, in space group Pnma too but with its atoms arranged differently, lies 29 meV per atom below the crystal."]}, "run_times": {"this_property": ["r²SCAN single point (12 atoms, 256 k-points, spin-polarised): 24 s on 8 vCPUs (Intel Xeon).", "NumPy and SciPy, dipolar sum over the spin density: 6 s on 8 vCPUs (Intel Xeon).", "r²SCAN single point with force-theorem magnetic anisotropy, continued from the converged state, 2 runs (12 atoms, 256 k-points, spin-polarised): 3.4 min (2,048-point k-mesh for the non-self-consistent bands) and 7.7 min (6,912-point k-mesh for the non-self-consistent bands) on 8 vCPUs (Intel Xeon).", "Together these used 93 vCPU-minutes."]}}